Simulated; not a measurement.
{"formula": "InAl4Sb5", "space_group": "Imm2", "property": "point defect", "of": {"defect": "Sb on Al's site", "site": ["Al", "4d", 0, 0.2021, 0.0005]}, "method": {"name": "r²SCAN+rVV10 supercell at one k-point, searched from several starting structures in PBEsol, corrected for its size, and set against HSE06's band edges", "program": "VASP 6.6.1, with our DFT code for the band edges and the permittivity, and pydefect 0.10.1 for the correction", "known_error": "This sort of defect wasn't checked systematically, but donors' levels deeper than 0.1 eV were 0.4 eV from measured ones on average, and anion vacancies' 0.6 eV; formation energies were 0.5 eV off for Schottky and Frenkel pairs, nearly all in halides, and a like calculation of neutral oxygen vacancies was 0.8 eV off."}, "notes": ["Charges from +2 to 0 were calculated, in a supercell of 50 atoms whose images lie 10.8 Å apart. There, at one mean-value k-point, away from Γ, VASP relaxed nine defect structures with PBEsol, and then, with r²SCAN+rVV10, the best at each charge that the defect held. A relaxation stops, often at its first step in the second functional, once it is predicted to gain under 4 meV more in the first or 8 meV in the second, and that gain is counted. One that runs out of steps may have up to 50 meV left. The size correction (after Kumagai and Oba) uses a static permittivity of 12.3. Of two sites it is on the one that is lowest at a charge of +2, by 0.01 eV in PBEsol. Its other charges were started only there, and on another site its levels may differ.", "Only the nearest neighbours are listed, so longer bonds may be left out.", "The remaining notes are on the crystal's structure and ground state.", "The gap in r²SCAN+rVV10 is typically 20 to 30% too narrow, by our tests.", "With spin–orbit coupling a gap in r²SCAN+rVV10 is usually too narrow, so it needn't be nearer the real one than the gap without."], "caution": "Some of these results are doubtful; see the notes after them.", "structure": {"cell": {"a": 4.401, "b": 22.021, "c": 6.23}, "sites": [["In", "2a", 0, 0, 0], ["Al", "4d", 0, 0.2021, 0.0005], ["Al", "4d", 0, 0.3975, 0.9989], ["Sb", "2b", 0, 0.5, 0.2244], ["Sb", "4d", 0, 0.1053, 0.2564], ["Sb", "4d", 0, 0.3, 0.2548]], "relaxed_in": "r²SCAN+rVV10", "starting_structure": "a calculated one, made by putting other elements into a structure from the Materials Project or the Crystallography Open Database and relaxing it with the learned potential PET-OMat"}, "values": {"host_band_gap_eV": 1.6, "stable_charges": [2, 1, 0], "further_charges_may_be_stable": true, "transition_levels": [{"charges": "+2/+1", "above_valence_band_eV": 0.32, "below_conduction_band_eV": 1.28}, {"charges": "+1/0", "above_valence_band_eV": 0.72, "below_conduction_band_eV": 0.88}], "formation_energy_with_fermi_level_at_valence_band_top_eV": {"+2": 0.46, "+1": 0.78, "0": 1.5}, "formation_energy_with_fermi_level_in_mid_gap_eV": 1.5, "growth_for_these_energies": {"favours_the_defect": "most", "chemical_potentials_from_elements_at_0_K_eV": {"Sb": 0.0, "Al": -0.47}, "in_equilibrium_with": ["elemental Sb", "solid InAlSb₂ from Alexandria"]}, "opposite_growth": {"chemical_potentials_from_elements_at_0_K_eV": {"Sb": -0.41, "Al": -0.07}, "in_equilibrium_with": ["elemental In", "solid AlSb from the Materials Project"], "adds_to_formation_energy_eV": 0.81}, "unpaired_electrons": {"+2": 0, "+1": 1, "0": 0}, "capture_of_a_carrier": {"charge_before": 1, "captures": "electron", "zero_phonon_line_eV": 0.88, "relaxation_energy_eV": 0.1, "mean_phonon_energy_meV": 25, "huang_rhys_factor": 4.1, "classical_barrier_to_nonradiative_capture_eV": 1.51, "emission_peak_if_radiative_eV": 0.78, "emission_width_at_300_K_eV": 0.18}}, "ground_state": {"method": "r²SCAN+rVV10", "program": "our DFT code", "energy_above_hull_meV_per_atom": 3, "magnetic_order": "none"}, "notes_on_the_results": {"notes": ["Aligned by the mean electrostatic potential, HSE06's valence-band top lies 0.18 eV below r²SCAN+rVV10's, and its conduction-band bottom 0.15 eV above r²SCAN+rVV10's, whose gap is 1.27 eV with the supercell's settings. These values leave out spin–orbit coupling, which narrows the ground state's gap by 0.18 eV. Unless it is said below, a deep level stays put while those edges move, so its depth changes by that edge's shift.", "At a charge of +2, it has 4 Sb at 2.84 to 2.86 Å, where Al had 4 Sb at 2.68 Å. At a charge of +1, with one unpaired electron and 76% of the atoms' spin on five Sb, it has 4 Sb at 2.88 to 2.92 Å, where Al had 4 Sb at 2.68 Å. At a charge of 0, it has 4 Sb at 2.91 to 2.99 Å, where Al had 4 Sb at 2.68 Å.", "These energies put the crystal 3 meV per atom above its competing phases of other formulas, which is within the functional's error, so it is taken as level with them, which narrows the chemical potentials' range or fixes them.", "At a charge of +1 the defect can capture an electron from the conduction-band bottom, which frees 0.88 eV. The atoms then move, by 2.4 amu^½ Å in mass-weighted distance, and give 0.10 eV to phonons, so the emission peaks at 0.78 eV. By the forces that set off that motion, the phonons' mean energy is 25 meV, and so the Huang–Rhys factor is 4.1. That makes the band 0.12 eV wide at half its height in the cold, and 0.18 eV at 300 K. The two states' parabolas cross 1.5 eV up, which is the classical barrier to capture without light. Any error in HSE06's gap passes into these energies. Stiff modes rule the phonons' mean energy, so the Huang–Rhys factor is a lower bound. In our tests in GaN, this method's emission peaks were 0.15 to 0.9 eV too low.", "No run was made at a negative charge, since the search stops where PBEsol shows no level of the defect's own for more electrons, so such a state isn't ruled out."]}, "run_times": {"this_property": ["Our DFT code, r²SCAN single point, 2 runs (10 atoms): 10 s (25 k-points) and 25 s (120 k-points) on 4 vCPUs (Intel Xeon).", "Our DFT code, r²SCAN single point with band energies, 5 runs (10 atoms): from 6 s (25 k-points, bands at 7 k-points) to 62 s (25 k-points, bands at 63 k-points) on 4 vCPUs, summing to 1.8 min.", "Our DFT code, HSE06 single point with band energies (10 atoms, 64 k-points, bands at 3 k-points): 3.0 min on 16 vCPUs (AMD EPYC).", "Our DFT code, r²SCAN DFPT Γ-point phonons, permittivity and Born charges with their ground state (10 atoms, 80 k-points, 280-point k-mesh for the density and further k-points of its own for the field's response): 2.2 min on 16 vCPUs (AMD EPYC).", "pydefect, finite-size charge corrections, 7 runs: 2 to 3 s each on 4 vCPUs (AMD EPYC), summing to 20 s.", "Its runs, timed or not, include those on the perfect crystal, and any on an element, but not those behind its hull of competing phases."]}}